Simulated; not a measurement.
{"material": "amorphous SiO₂/largely crystalline HfO₂ with an oxide layer of Dy, at 3.6×10¹⁴ cations/cm²", "family": "thinner and thicker dipole layers between amorphous silica and largely crystalline hafnia", "design": {"dopant": "Dy", "codopant": null, "share": 50, "cations": 4}, "added_cations_1e14_per_cm2": {"Dy": 3.63}, "method": "Learned potentials made this structure. NEP89 quenched the two films, and PET-MAD relaxed them, and then, with every mass set to 25 u, melted the middle of the stack at 5000 K, held it at 3200 K for 4.5 ps, cooled it to 1400 K in 9 ps and then to 100 K, and relaxed it. r²SCAN in our DFT code at 500 eV (PAW, Γ point, dipole correction) then relaxed it for up to 12 steps, towards 0.12 eV/Å. Atoms tagged 0 stayed where the potentials put them, and those tagged 2 moved as one body. The undoped stacks' and crystalline oxides' values were calculated beforehand in our DFT code, with the same PAW files. A threshold shift is the vacuum step of a blank, which is the same stack with a layer of HfO₂, less this stack's. The learned potential is poor for open 4f shells, so it melted Y in place of Dy, and only the DFT relaxation tells the two apart. There Dy is trivalent, with its 4f electrons held in the core, so their levels are left out of the gap. The blank's layer has as many cations as this one. What HSE06 adds to the blank is taken from a blank with eight. No cell was tested for whether bonds still join the silica to the hafnia.", "check_against_measurements": "At this dose the method failed its check. With La, Al and Y, mean shifts from the blank were 0.165 V off, where predicting no shift gives 0.166, though the three came out in the measured order. From the stack with no layer, which wasn't the check's zero, they were 0.05 V off. The measured values were interpolated or scaled from other doses, and the other elements and quantities are unchecked at this one. Measured with Dy alone, in other stacks: about −0.25 V from a 1 nm cap, of which an unknown share reached the interface (Van Elshocht et al., Journal of Vacuum Science and Technology B 27, 209, 2009).", "limits": "There is no silicon channel, gate metal or fixed charge, and the layer was put at the interface by hand. The potentials have no explicit long-range electrostatics. PET-MAD's energies favour large dipoles more than r²SCAN's do, so it probably exaggerates differences between layers. The slab's free faces can set its gap. The melt's height is fixed by an assumed volume for each oxide, which the added thickness mostly repeats.", "note": "This is one small glass. Its step scatters from glass to glass by 0.6 to 1.2 V, depending on the layer, so only the mean of many is a prediction. A state's shares are as our DFT code divides it among the atoms, and another division would give other shares.", "caution": "Some of these results are doubtful; see the notes after them.", "zero_of_the_shifts": "The blank only adds HfO₂ to HfO₂, which should shift nothing, yet its vacuum step lies 0.21 ± 0.05 V from that of the stack with no layer, for an unknown cause. So the zero of these shifts is unsure by about that much, and those from the blank were mostly more negative than the measured ones. This layer's mean shift is negative from the blank and positive from the stack with no layer, so the calculation doesn't show which way it moves a threshold.", "threshold_shift_of_all_cells_V": {"mean": -0.096, "standard_error": 0.072, "cells": 127, "mean_from_the_stack_with_no_layer": 0.116}, "r2SCAN": {"vacuum_step_hafnia_less_silica_eV": -0.432, "slab_gap_eV": 4.489, "highest_filled_state_shares": {"O": 0.95, "Si": 0.0, "Hf": 0.05, "Dy": 0.0}, "lowest_empty_state_shares": {"O": 0.39, "Si": 0.0, "Hf": 0.61, "Dy": 0.0}, "threshold_shift_V": -1.437, "largest_force_left_eV_per_angstrom": 0.039, "dopants": {"Dy": {"effective_coordination_number": 5.55, "oxygen_bond_angstrom": 2.265, "share_of_its_oxygens_on_Si": 0.05, "share_of_its_oxygens_on_Hf": 0.95}}, "Si_O_Si_bridges": 46, "oxygens_on_one_Si": 4, "O_O_bonds": 0}, "structure_from_the_learned_potentials": {"cell_angstrom": [10.5, 10.5, 28.0], "elements": "O O O O Si O O Si Si Si O O Si O O O O Si Si O O O O O Si Si O Si O O O O O Si Si Si O Si Si Si Si O O O O O O Si O O O O O O O O O O Si Si Si O O Si O O Si O O O Si O O O Hf O O Hf O O O Hf O O Hf O Hf Hf O O O O Hf Hf Hf O O O Hf Hf O O O O O O O Hf Hf Hf Hf O O Hf Hf O O O O Hf O O Hf Hf O Hf O Hf O O O Hf O O O O O O Hf O O O O O O Dy O Dy O Dy O O Dy O", "tags": "0100101111100111011011101001101010000000011100100110101000010000011011102121121212222122211211122112222222111111122211111211211212121212222212111111111111", "positions_angstrom": [[6.782, 2.084, 7.513], [9.471, 8.639, 10.668], [2.41, 1.189, 8.31], [6.141, 0.869, 5.273], [9.233, 2.676, 10.734], [6.708, 7.78, 6.542], [5.85, 7.026, 12.342], [9.515, 1.447, 13.229], [9.626, 4.727, 9.591], [6.646, 8.314, 11.815], [2.885, 3.152, 12.409], [4.824, 8.987, 5.394], [7.979, 6.825, 6.96], [4.962, 1.804, 11.913], [4.537, 6.006, 10.197], [0.026, 3.735, 10.57], [10.348, 5.186, 8.195], [2.607, 0.345, 9.747], [8.582, 7.532, 9.869], [9.706, 1.882, 7.916], [2.042, 1.021, 11.127], [7.546, 6.967, 17.014], [9.115, 6.08, 10.336], [5.014, 4.557, 7.71], [5.353, 0.513, 11.023], [10.426, 5.354, 6.58], [1.465, 5.712, 6.128], [2.039, 1.735, 12.632], [2.028, 9.375, 9.402], [2.702, 5.34, 8.406], [8.356, 3.637, 9.7], [10.083, 3.88, 6.023], [2.713, 1.14, 13.984], [9.359, 0.531, 8.75], [7.016, 2.098, 5.9], [4.957, 0.007, 6.002], [5.346, 5.989, 5.452], [6.513, 0.741, 8.37], [1.21, 9.049, 8.034], [5.143, 7.518, 6.061], [9.977, 2.309, 6.369], [7.068, 7.925, 10.314], [9.453, 10.432, 12.642], [0.508, 2.032, 12.991], [9.336, 6.486, 6.084], [7.905, 10.429, 8.389], [4.127, 10.493, 10.144], [2.366, 6.455, 7.279], [0.948, 1.643, 6.034], [5.946, 9.768, 11.881], [6.348, 1.119, 9.919], [7.331, 5.355, 7.149], [0.129, 8.075, 12.99], [8.602, 1.874, 5.56], [4.03, 3.509, 9.932], [1.222, 7.476, 7.824], [6.362, 3.542, 5.5], [3.753, 7.246, 6.925], [2.174, 0.802, 6.714], [4.692, 5.978, 11.848], [5.979, 4.816, 6.43], [10.334, 9.829, 8.309], [5.356, 10.391, 7.599], [4.13, 4.898, 9.027], [1.809, 9.721, 6.686], [3.55, 6.369, 12.898], [4.255, 3.217, 11.517], [3.577, 0.885, 5.894], [9.498, 1.144, 10.233], [5.135, 4.419, 12.165], [9.476, 8.887, 12.281], [8.545, 7.534, 8.28], [7.57, 5.608, 20.9], [0.445, 1.236, 16.987], [2.318, 6.727, 21.197], [2.276, 6.914, 19.07], [3.228, 5.176, 15.58], [9.32, 1.475, 21.198], [2.164, 9.385, 18.223], [7.568, 8.134, 20.708], [0.782, 4.329, 17.68], [4.068, 4.143, 22.297], [4.06, 2.886, 20.714], [5.819, 8.099, 22.66], [2.318, 1.478, 21.198], [5.576, 8.476, 14.914], [5.82, 6.725, 21.192], [4.068, 9.392, 22.295], [2.321, 5.293, 22.727], [7.509, 0.993, 17.046], [5.63, 3.214, 17.146], [0.565, 8.133, 20.71], [0.611, 8.254, 18.605], [5.999, 10.21, 16.081], [4.085, 2.612, 18.412], [5.822, 5.291, 22.72], [0.566, 2.884, 20.716], [7.893, 9.29, 15.665], [7.398, 7.415, 15.008], [5.82, 1.476, 21.196], [9.319, 2.848, 22.668], [2.316, 8.1, 22.666], [5.818, 0.04, 22.723], [2.32, 0.042, 22.724], [4.068, 0.361, 20.904], [7.568, 2.884, 20.712], [3.775, 4.566, 18.394], [7.615, 8.195, 18.627], [7.373, 2.47, 18.368], [0.603, 2.503, 18.491], [4.114, 8.532, 18.408], [5.987, 5.925, 15.165], [0.792, 6.998, 16.925], [0.568, 9.389, 22.295], [7.569, 9.388, 22.293], [9.32, 0.038, 22.725], [2.526, 8.146, 14.94], [9.371, 9.323, 18.121], [5.888, 6.928, 19.094], [9.264, 0.21, 16.392], [9.382, 6.873, 19.052], [7.569, 0.359, 20.906], [0.583, 7.774, 14.895], [4.111, 6.932, 14.799], [9.318, 8.097, 22.663], [2.443, 5.631, 17.409], [2.317, 1.74, 19.118], [7.57, 4.142, 22.293], [5.715, 1.627, 19.143], [9.318, 5.291, 22.722], [9.319, 6.602, 15.088], [0.569, 4.14, 22.299], [3.144, 2.143, 16.666], [5.818, 2.851, 22.664], [6.086, 9.34, 18.165], [0.569, 0.357, 20.905], [0.571, 5.606, 20.906], [2.318, 2.85, 22.67], [9.321, 6.725, 21.193], [4.06, 8.136, 20.71], [9.27, 1.873, 19.035], [4.068, 5.61, 20.905], [0.268, 9.536, 15.575], [8.65, 2.443, 12.235], [4.063, 7.068, 17.056], [9.429, 5.658, 17.19], [4.155, 9.914, 16.866], [4.202, 2.803, 14.964], [5.486, 1.178, 14.97], [5.84, 5.421, 17.387], [9.109, 1.396, 14.759], [7.967, 8.284, 12.825], [2.266, 0.122, 16.067], [7.901, 4.294, 17.808]]}, "structure_after_r2SCAN": {"cell_angstrom": [10.5, 10.5, 28.0], "elements": "O O O O Si O O Si Si Si O O Si O O O O Si Si O O O O O Si Si O Si O O O O O Si Si Si O Si Si Si Si O O O O O O Si O O O O O O O O O O Si Si Si O O Si O O Si O O O Si O O O Hf O O Hf O O O Hf O O Hf O Hf Hf O O O O Hf Hf Hf O O O Hf Hf O O O O O O O Hf Hf Hf Hf O O Hf Hf O O O O Hf O O Hf Hf O Hf O Hf O O O Hf O O O O O O Hf O O O O O O Dy O Dy O Dy O O Dy O", "tags": "0100101111100111011011101001101010000000011100100110101000010000011011102121121212222122211211122112222222111111122211111211211212121212222212111111111111", "positions_angstrom": [[6.782, 2.084, 7.513], [9.384, 8.746, 10.583], [2.41, 1.189, 8.31], [6.141, 0.869, 5.273], [9.177, 2.722, 10.689], [6.708, 7.78, 6.542], [5.86, 7.015, 12.29], [9.404, 1.518, 13.166], [9.608, 4.776, 9.591], [6.591, 8.338, 11.746], [2.811, 3.13, 12.374], [4.824, 8.987, 5.394], [7.979, 6.825, 6.96], [4.951, 1.86, 11.899], [4.587, 6.027, 10.13], [-0.018, 3.767, 10.564], [10.348, 5.186, 8.195], [2.571, 0.351, 9.738], [8.542, 7.568, 9.858], [9.706, 1.882, 7.916], [1.914, 1.036, 11.055], [7.331, 6.923, 16.795], [9.113, 6.133, 10.343], [5.014, 4.557, 7.71], [5.323, 0.562, 11.021], [10.426, 5.354, 6.58], [1.465, 5.712, 6.128], [1.916, 1.732, 12.556], [2.045, 9.363, 9.386], [2.702, 5.34, 8.406], [8.327, 3.7, 9.648], [10.083, 3.88, 6.023], [2.569, 1.038, 13.842], [9.359, 0.531, 8.75], [7.016, 2.098, 5.9], [4.957, 0.007, 6.002], [5.346, 5.989, 5.452], [6.513, 0.741, 8.37], [1.21, 9.049, 8.034], [5.143, 7.518, 6.061], [9.977, 2.309, 6.369], [7.007, 7.937, 10.247], [9.385, 10.493, 12.597], [0.398, 2.109, 12.916], [9.336, 6.486, 6.084], [7.905, 10.429, 8.389], [4.086, 10.555, 10.158], [2.366, 6.455, 7.279], [0.948, 1.643, 6.034], [5.897, 9.787, 11.837], [6.331, 1.135, 9.91], [7.331, 5.355, 7.149], [0.07, 8.098, 12.814], [8.602, 1.874, 5.56], [3.985, 3.522, 9.926], [1.222, 7.476, 7.824], [6.362, 3.542, 5.5], [3.753, 7.246, 6.925], [2.174, 0.802, 6.714], [4.66, 6.019, 11.78], [5.979, 4.816, 6.43], [10.334, 9.829, 8.309], [5.356, 10.391, 7.599], [4.13, 4.898, 9.027], [1.809, 9.721, 6.686], [3.454, 6.491, 12.698], [4.19, 3.242, 11.514], [3.577, 0.885, 5.894], [9.458, 1.185, 10.216], [5.036, 4.463, 12.16], [9.41, 8.964, 12.198], [8.545, 7.534, 8.28], [7.338, 5.573, 20.656], [0.265, 1.178, 16.798], [2.086, 6.692, 20.952], [2.042, 6.866, 18.841], [2.982, 5.199, 15.356], [9.088, 1.441, 20.954], [1.95, 9.341, 18.019], [7.336, 8.099, 20.464], [0.556, 4.294, 17.446], [3.836, 4.108, 22.052], [3.828, 2.852, 20.469], [5.586, 8.065, 22.415], [2.086, 1.443, 20.954], [5.385, 8.466, 14.721], [5.588, 6.691, 20.947], [3.835, 9.358, 22.05], [2.089, 5.258, 22.482], [7.284, 0.979, 16.834], [5.369, 3.184, 16.855], [0.333, 8.099, 20.466], [0.397, 8.216, 18.382], [5.796, 10.182, 15.893], [3.848, 2.588, 18.186], [5.589, 5.257, 22.476], [0.334, 2.849, 20.471], [7.697, 9.26, 15.502], [7.203, 7.39, 14.815], [5.587, 1.441, 20.952], [9.087, 2.814, 22.424], [2.084, 8.065, 22.422], [5.586, 0.005, 22.479], [2.087, 0.007, 22.48], [3.836, 0.326, 20.66], [7.336, 2.849, 20.468], [3.557, 4.538, 18.155], [7.405, 8.161, 18.394], [7.151, 2.454, 18.148], [0.382, 2.476, 18.264], [3.915, 8.504, 18.21], [5.755, 5.916, 14.982], [0.57, 6.953, 16.715], [0.336, 9.354, 22.051], [7.337, 9.353, 22.049], [9.087, 0.004, 22.48], [2.328, 8.19, 14.816], [9.155, 9.302, 17.946], [5.653, 6.908, 18.859], [9.058, 0.185, 16.25], [9.161, 6.827, 18.803], [7.337, 0.324, 20.662], [0.4, 7.745, 14.731], [3.901, 6.962, 14.652], [9.086, 8.062, 22.418], [2.209, 5.594, 17.19], [2.093, 1.718, 18.883], [7.338, 4.107, 22.049], [5.485, 1.616, 18.892], [9.085, 5.256, 22.478], [9.116, 6.595, 14.88], [0.337, 4.106, 22.055], [2.923, 2.106, 16.451], [5.585, 2.816, 22.42], [5.883, 9.321, 17.98], [0.337, 0.322, 20.661], [0.338, 5.571, 20.662], [2.085, 2.816, 22.426], [9.088, 6.69, 20.949], [3.828, 8.101, 20.466], [9.039, 1.842, 18.777], [3.836, 5.575, 20.661], [0.019, 9.495, 15.384], [8.536, 2.5, 12.164], [3.848, 7.046, 16.856], [9.203, 5.605, 16.944], [3.957, 9.904, 16.686], [4.11, 2.796, 14.858], [5.331, 1.129, 14.756], [5.608, 5.401, 17.163], [8.948, 1.484, 14.676], [7.918, 8.337, 12.728], [2.065, 0.07, 15.867], [7.632, 4.285, 17.593]]}, "notes_on_the_results": {"known_limit": "Where our DFT code holds a lanthanide's 4f shell in the core, it uses pslibrary's PAW files with an added f projector. That projector was set by agreement with VASP, so a repeat in VASP isn't wholly independent. "}, "run_times": ["melt and quench of 2 cells with the learned potential PET-MAD, 64 runs (154 atoms): 2,453 to 8,651 s each on 4 vCPUs (AMD EPYC, Intel Xeon).", "r²SCAN relaxation in our DFT code, 128 runs (154 atoms): 119 to 1,497 s each on 16 vCPUs (AMD EPYC, Intel Xeon).", "HSE06 single point in our DFT code, 4 runs (154 atoms): 420 to 805 s each on 16 vCPUs (AMD EPYC, Intel Xeon)."]}